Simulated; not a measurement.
{"formula": "YCI", "space_group": "C2/m", "property": "one free layer's structure and bands, and the energy to peel it off the crystal", "method": {"name": "r²SCAN+rVV10", "program": "dft", "known_error": "In our tests its exfoliation energies lay within the wide scatter of measurements for three crystals and 35% under the one measurement for a fourth, and of gapless layers only graphene has been compared, whose work function it put 0.3 eV too low."}, "notes": ["The layer's values leave out spin–orbit coupling.", "The shortest contact between the crystal's layers is I–I.", "The layer was relaxed with about 14 Å of vacuum between its images, keeping its symmetry, and wasn't tested for distortions or unstable vibrations. Its cell is converged to about 0.3% by its stress, with any steps made between relaxations in fixed cells.", "The space group and the ground state are the bulk crystal's, as are the sizes of the errors in the later notes, though their warnings about the method hold for the layer too."], "structure": {"free_layer": {"layer_group_in_its_standard_setting": "c2/m11", "cell": {"a": 3.893, "b": 4.111, "gamma": 118.26}, "columns": ["element", "x", "y", "height_Å"], "atoms": [["Y", 0.8677, 0.7353, -1.38], ["Y", 0.1323, 0.2647, 1.38], ["C", 0.5793, 0.1586, -0.328], ["C", 0.4207, 0.8414, 0.328], ["I", 0.206, 0.4121, -3.476], ["I", 0.794, 0.5879, 3.476]], "relaxed_in": "r²SCAN+rVV10"}, "bulk_crystal": {"cell": {"a": 7.242, "b": 3.893, "c": 10.47, "beta": 93.72}, "sites": [["Y", "4i", 0.145, 0, 0.1321], ["C", "4i", 0.4233, 0, 0.031], ["I", "4i", 0.1739, 0, 0.6675]], "relaxed_in": "r²SCAN+rVV10", "starting_structure": "a measured one from the Crystallography Open Database"}}, "values": {"exfoliation_energy_meV_per_Å2": 15.3, "exfoliation_energy_meV_per_atom": 36, "layer_band_gap_eV": 0.0, "layer_states_at_fermi_level_per_eV_per_atom": 0.34, "layer_work_function_eV": 4.42, "layer_magnetic_order": "none", "layer_thickness_between_outermost_nuclei_Å": 6.95, "layer_strain_when_freed_percent": 0.0, "layer_spacing_in_the_crystal_Å": 10.45, "shortest_contact_between_layers_Å": 4.18}, "ground_state": {"method": "r²SCAN+rVV10", "program": "dft", "energy_above_hull_meV_per_atom": 0, "magnetic_order": "none"}, "run_times": {"this_property": ["r²SCAN+rVV10 single point, 7 runs (6 atoms): from 10 s (196 k-points, spin-polarised, cell with vacuum) to 25 s (1,372 k-points) on 16 vCPUs (AMD EPYC), summing to 1.9 min.", "r²SCAN+rVV10 single point, 2 runs (6 atoms, 196 k-points, cell with vacuum): 14 to 16 s each on 4 vCPUs (AMD EPYC).", "r²SCAN+rVV10 relaxation in a fixed cell, 3 runs (6 atoms, 196 k-points, cell with vacuum): from 10 s (4 steps) to 11 s (7 steps) on 16 vCPUs (AMD EPYC), summing to 32 s.", "r²SCAN+rVV10 single point with band energies (6 atoms, 196 k-points, bands at 268 k-points, cell with vacuum): 13 s on 16 vCPUs (AMD EPYC).", "Together these used 44 vCPU-minutes."]}}